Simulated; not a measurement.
{"formula": "Mn2GeS4", "space_group": "Pnma", "property": "band gap and magnetic moments under pressure", "method": {"name": "r²SCAN, from cells of slightly less and more volume with the shape and atoms relaxed, at 0 K", "program": "dft", "known_error": "In our tests of r²SCAN on nine mostly stiff crystals without moments, the gap's dE/d ln V was on average 1.0 eV from the measured one and its dE/dP 7 meV per GPa, though a soft crystal's error per GPa can be many times that, and those tests say nothing of a magnet's slopes."}, "notes": ["The remaining notes are on the crystal's structure and ground state.", "r²SCAN can choose the wrong magnetic order, or give one to a crystal that really has none."], "caution": "The crystal's structure or ground state is in some doubt; see the notes after the results.", "structure": {"cell": {"a": 12.717, "b": 7.403, "c": 6.021}, "sites": [["Mn", "4a", 0, 0, 0], ["Mn", "4c", 0.2287, 0.25, 0.4933], ["Ge", "4c", 0.4105, 0.25, 0.9146], ["S", "4c", 0.0702, 0.25, 0.7426], ["S", "4c", 0.4073, 0.25, 0.2789], ["S", "8d", 0.1677, 0.5157, 0.2495]], "relaxed_in": "r²SCAN", "starting_structure": "a calculated one from the Materials Project"}, "values": {"gap_slope_with_pressure_meV_per_GPa": -49.5, "gap_slope_with_log_volume_eV": 2.92, "least_direct_gap_slope_with_log_volume_eV": 3.09, "log_moment_slope_with_log_volume": 0.18, "hydrostatic_bulk_modulus_GPa": 59.0}, "ground_state": {"method": "r²SCAN", "program": "dft", "energy_above_hull_meV_per_atom": 0, "band_gap_eV": 1.12, "magnetic_order": "antiferromagnetic"}, "notes_on_the_results": {"notes": ["With 2% less and more volume (steps of 0.02 in ln V), and the shape and atoms relaxed, in the same magnetic order, the pressure changes by +1.23 and −1.13 GPa, which is a bulk modulus of 59.0 GPa. Each 1% of volume changes a by 0.39%, b by 0.39% and c by 0.22%.", "The r²SCAN gap changes by −59 meV when squeezed and by +57 meV when stretched, so dE/d ln V is 2.92 eV and dE/dP is −49.5 meV per GPa.", "The least direct gap changes by −64 meV when squeezed and by +60 meV when stretched, so its dE/d ln V is 3.09 eV and its dE/dP is −52.5 meV per GPa.", "The integral of the spin density's size, which is 1.37 μB per atom, changes by −0.37% when squeezed and by +0.34% when stretched, so d ln m/d ln V is 0.18.", "The remaining notes are on the crystal's structure and ground state.", "Without a U, the gap in r²SCAN of a compound with moments on an open d shell can be several times too narrow."]}, "run_times": {"this_property": ["r²SCAN relaxation in a fixed cell, 6 runs (28 atoms, 90 k-points, spin-polarised): from 47 s (2 steps) to 1.8 min (4 steps) on 16 vCPUs (AMD EPYC), summing to 7.1 min.", "r²SCAN single point with band energies, 3 runs (28 atoms, 90 k-points, bands at 39 k-points, spin-polarised): 46 to 50 s each on 16 vCPUs (AMD EPYC), summing to 2.4 min.", "Together these used 2.5 vCPU-hours."]}}